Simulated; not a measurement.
{"series": "Ions by the loss of X from VX3, in the gas", "what_changes": "the ligand X", "about": "These values are gathered from the members' own records, and the series may have further members that aren't given here. A pair of members is compared in the methods that have both. The methods disagree on it if two put it in opposite orders, each by more than any stated margin, and it's otherwise too close to tell if one is within that margin. Signs are counted likewise. A percentage is null where the mean size is within the margin. Agreement between methods doesn't show that they're right.", "quantities": [{"quantity": "the threshold at 0 K of dissociative attachment, with the electron on what is lost, in eV", "methods_and_checks": ["A threshold is the least energy that an electron has to bring for the parts at rest, with no barrier or resonance calculated, and a negative one means that the step gives out energy. Single points in PySCF, in a triple-zeta basis with diffuse functions (quadruple zeta for CCSD(T)), on ωB97X-D3(BJ) structures, with a shared spin–orbit shift and, unless the value is vertical, zero-point energy. A member may never have been made. Each ion has the lowest form that any start reached. Other isomers weren't searched for, and may lie lower. Thresholds of attachment aren't checked against measurements."], "members": [{"member": "e⁻ + VH3 → VH2 + H⁻ (X = H)", "ωB97M-V": 1.44, "PBE0-D3(BJ)": 1.54, "r²SCAN-D4": 1.63, "B2GP-PLYP-D3(BJ)": 1.62, "CCSD(T)": 1.58}, {"member": "e⁻ + VMe3 → VMe2 + CH3⁻ (X = Me)", "ωB97M-V": 2.24, "PBE0-D3(BJ)": 2.31, "r²SCAN-D4": 2.37, "B2GP-PLYP-D3(BJ)": 2.27, "CCSD(T)": 2.29}, {"member": "e⁻ + V(SiH3)3 → V(SiH3)2 + SiH3⁻ (X = SiH3, silyl)", "note": "V(SiH3)3 has 2 further V–H contacts at a bonding distance (1.96, 1.99 Å). In the reference determinant of B2GP-PLYP-D3(BJ), V(SiH3)3 is a mixture of spins (⟨S²⟩ is 2.18, against 2.00 for a pure triplet), which makes B2GP-PLYP-D3(BJ) less sure.", "ωB97M-V": 0.09, "PBE0-D3(BJ)": 0.22, "r²SCAN-D4": 0.38, "B2GP-PLYP-D3(BJ)": 0.3, "CCSD(T)": 0.39}, {"member": "e⁻ + VF3 → VF2 + F⁻ (X = F)", "ωB97M-V": 1.8, "PBE0-D3(BJ)": 1.83, "r²SCAN-D4": 2.09, "B2GP-PLYP-D3(BJ)": 1.72, "CCSD(T)": 1.89}, {"member": "e⁻ + VBr3 → VBr2 + Br⁻ (X = Br)", "note": "In B2GP-PLYP-D3(BJ), VBr3 slid away from the electronic state that it started in.", "ωB97M-V": -0.59, "PBE0-D3(BJ)": -0.4, "r²SCAN-D4": -0.18, "B2GP-PLYP-D3(BJ)": -0.46, "CCSD(T)": -0.42}, {"member": "e⁻ + VI3 → VI2 + I⁻ (X = I)", "note": "CCSD(T) is unsure, since its triples move it by 0.63 eV for this value. In B2GP-PLYP-D3(BJ), VI3 slid away from the electronic state that it started in.", "ωB97M-V": -1.11, "PBE0-D3(BJ)": -0.86, "r²SCAN-D4": -0.65, "B2GP-PLYP-D3(BJ)": -0.79, "CCSD(T)": -0.83}, {"member": "e⁻ + V(NH2)3 → V(NH2)2 + NH2⁻ (X = NH2, amido)", "ωB97M-V": 2.73, "PBE0-D3(BJ)": 2.81, "r²SCAN-D4": 2.88, "B2GP-PLYP-D3(BJ)": 2.77, "CCSD(T)": 2.85}, {"member": "e⁻ + V(NMe2)3 → V(NMe2)2 + NMe2⁻ (X = NMe2, dimethylamido)", "ωB97M-V": 2.57, "PBE0-D3(BJ)": 2.57, "r²SCAN-D4": 2.62, "B2GP-PLYP-D3(BJ)": 2.73}, {"member": "e⁻ + V(NEtMe)3 → V(NEtMe)2 + NEtMe⁻ (X = NEtMe, ethylmethylamido)", "note": "V(NEtMe)2 has 2 further V–C contacts at a bonding distance (2.55 Å).", "ωB97M-V": 2.42, "PBE0-D3(BJ)": 2.51, "r²SCAN-D4": 2.62, "B2GP-PLYP-D3(BJ)": 2.63}, {"member": "e⁻ + V(OH)3 → V(OH)2 + OH⁻ (X = OH, hydroxo)", "ωB97M-V": 2.21, "PBE0-D3(BJ)": 2.25, "r²SCAN-D4": 2.44, "B2GP-PLYP-D3(BJ)": 2.11, "CCSD(T)": 2.21}, {"member": "e⁻ + V(OMe)3 → V(OMe)2 + OCH3⁻ (X = OMe, methoxo)", "ωB97M-V": 1.86, "PBE0-D3(BJ)": 1.85, "r²SCAN-D4": 2.03, "B2GP-PLYP-D3(BJ)": 1.89, "CCSD(T)": 2.01}, {"member": "e⁻ + V(OiPr)3 → V(OiPr)2 + OiPr⁻ (X = OiPr, isopropoxo)", "ωB97M-V": 1.78, "PBE0-D3(BJ)": 1.75, "r²SCAN-D4": 1.89, "B2GP-PLYP-D3(BJ)": 1.77}, {"member": "e⁻ + V(SH)3 → V(SH)2 + SH⁻ (X = SH, sulfanyl)", "ωB97M-V": 0.46, "PBE0-D3(BJ)": 0.71, "r²SCAN-D4": 0.96, "B2GP-PLYP-D3(BJ)": 0.7, "CCSD(T)": 0.72}], "agreement": {"margin": 0.05, "all methods": {"on_each_member's_sign": {"agree": 13, "disagree": 0}, "on_each_pair's_order": {"agree": 73, "disagree": 2, "too_close_to_tell": 3}}, "PBE0-D3(BJ) against ωB97M-V": {"on_each_member's_sign": {"agree": 13, "disagree": 0}, "on_each_pair's_order": {"agree": 75, "disagree": 0, "too_close_to_tell": 3}, "mean_difference": 0.0915, "mean_absolute_difference_as_percent_of_the_mean_size": 6.0, "mean_absolute_difference_in_changes_between_members_as_percent_of_their_mean_size": 7.6}, "r²SCAN-D4 against ωB97M-V": {"on_each_member's_sign": {"agree": 13, "disagree": 0}, "on_each_pair's_order": {"agree": 74, "disagree": 1, "too_close_to_tell": 3}, "mean_difference": 0.245, "mean_absolute_difference_as_percent_of_the_mean_size": 14.9, "mean_absolute_difference_in_changes_between_members_as_percent_of_their_mean_size": 11.4}, "B2GP-PLYP-D3(BJ) against ωB97M-V": {"on_each_member's_sign": {"agree": 13, "disagree": 0}, "on_each_pair's_order": {"agree": 75, "disagree": 0, "too_close_to_tell": 3}, "mean_difference": 0.105, "mean_absolute_difference_as_percent_of_the_mean_size": 8.2, "mean_absolute_difference_in_changes_between_members_as_percent_of_their_mean_size": 10.8}, "CCSD(T) against ωB97M-V": {"on_each_member's_sign": {"agree": 10, "disagree": 0}, "on_each_pair's_order": {"agree": 44, "disagree": 0, "too_close_to_tell": 1}, "mean_difference": 0.156, "mean_absolute_difference_as_percent_of_the_mean_size": 10.7, "mean_absolute_difference_in_changes_between_members_as_percent_of_their_mean_size": 7.7}}}, {"quantity": "the threshold at 0 K of dissociative ionisation, in eV", "methods_and_checks": ["A threshold is the least energy that an electron has to bring for the parts at rest, with no barrier or resonance calculated, and a negative one means that the step gives out energy. Single points in PySCF, in a triple-zeta basis with diffuse functions (quadruple zeta for CCSD(T)), on ωB97X-D3(BJ) structures, with a shared spin–orbit shift and, unless the value is vertical, zero-point energy. A member may never have been made. Each ion has the lowest form that any start reached. Other isomers weren't searched for, and may lie lower. The check that follows covers only the members that are marked as within it. On 16 measured thresholds of dissociative ionisation (of halomethanes, three hydrides and three carbonyls), ωB97M-V is off by a mean of 0.25 eV (2.1%), which passes the limit of 3% that was set beforehand, as do its trends."], "members": [{"member": "e⁻ + VH3 → VH2⁺ (rearranged) + H + 2 e⁻ (X = H)", "note": "VH2⁺ has 1 new H–H contact at a bonding distance (0.77 Å). So this value isn't comparable with an intact ion's. In B2GP-PLYP-D3(BJ), VH2⁺ slid away from the electronic state that it started in.", "ωB97M-V": 9.02, "PBE0-D3(BJ)": 8.88, "r²SCAN-D4": 9.25, "B2GP-PLYP-D3(BJ)": 8.75, "CCSD(T)": 9.18}, {"member": "e⁻ + VMe3 → VMe2⁺ (rearranged) + CH3 + 2 e⁻ (X = Me)", "note": "VMe2⁺ has 2 new V–H contacts at a bonding distance (2.04 Å) and 1 new C–C contact at a bonding distance (1.53 Å). So this value isn't comparable with an intact ion's.", "ωB97M-V": 8.74, "PBE0-D3(BJ)": 8.67, "r²SCAN-D4": 8.93, "B2GP-PLYP-D3(BJ)": 8.64, "CCSD(T)": 8.98}, {"member": "e⁻ + V(SiH3)3 → V(SiH3)2⁺ (rearranged) + SiH3 + 2 e⁻ (X = SiH3, silyl)", "note": "V(SiH3)3 has 2 further V–H contacts at a bonding distance (1.96, 1.99 Å). V(SiH3)2⁺ has 2 new V–H contacts at a bonding distance (1.90 Å) and 1 new Si–Si contact at a bonding distance (2.34 Å). So this value isn't comparable with an intact ion's. CCSD(T) is unsure, since its triples move it by 0.72 eV for this value. In the reference determinant of B2GP-PLYP-D3(BJ), V(SiH3)3 is a mixture of spins (⟨S²⟩ is 2.18, against 2.00 for a pure triplet), which makes B2GP-PLYP-D3(BJ) less sure.", "ωB97M-V": 7.42, "PBE0-D3(BJ)": 7.32, "r²SCAN-D4": 7.55, "B2GP-PLYP-D3(BJ)": 7.3, "CCSD(T)": 7.7}, {"member": "e⁻ + VBr3 → VBr2⁺ + Br + 2 e⁻ (X = Br)", "note": "In B2GP-PLYP-D3(BJ), VBr3 slid away from the electronic state that it started in.", "ωB97M-V": 11.66, "PBE0-D3(BJ)": 11.69, "r²SCAN-D4": 11.72, "B2GP-PLYP-D3(BJ)": 11.61, "CCSD(T)": 11.7}, {"member": "e⁻ + VI3 → VI2⁺ + I + 2 e⁻ (X = I)", "note": "The spin–orbit shift, which is only rough for a transition metal's ions, is 0.34 eV for this value. In B2GP-PLYP-D3(BJ), VI3 slid away from the electronic state that it started in. Its own record has more doubts.", "ωB97M-V": 10.58, "PBE0-D3(BJ)": 10.63, "r²SCAN-D4": 10.6, "B2GP-PLYP-D3(BJ)": 10.85, "CCSD(T)": 10.62}, {"member": "e⁻ + V(NH2)3 → V(NH2)2⁺ + NH2 + 2 e⁻ (X = NH2, amido)", "ωB97M-V": 10.36, "PBE0-D3(BJ)": 10.25, "r²SCAN-D4": 10.14, "B2GP-PLYP-D3(BJ)": 10.29, "CCSD(T)": 10.47}, {"member": "e⁻ + V(NMe2)3 → V(NMe2)2⁺ + NMe2 + 2 e⁻ (X = NMe2, dimethylamido)", "note": "In the reference determinant of B2GP-PLYP-D3(BJ), V(NMe2)2⁺ is a mixture of spins (⟨S²⟩ is 2.20, against 2.00 for a pure triplet), which makes B2GP-PLYP-D3(BJ) less sure.", "ωB97M-V": 9.13, "PBE0-D3(BJ)": 8.97, "r²SCAN-D4": 8.82, "B2GP-PLYP-D3(BJ)": 9.07}, {"member": "e⁻ + V(NEtMe)3 → V(NEtMe)2⁺ + NEtMe + 2 e⁻ (X = NEtMe, ethylmethylamido)", "ωB97M-V": 8.77, "PBE0-D3(BJ)": 8.64, "r²SCAN-D4": 8.58, "B2GP-PLYP-D3(BJ)": 8.73}, {"member": "e⁻ + V(OH)3 → V(OH)2⁺ + OH + 2 e⁻ (X = OH, hydroxo)", "ωB97M-V": 11.48, "PBE0-D3(BJ)": 11.43, "r²SCAN-D4": 11.74, "B2GP-PLYP-D3(BJ)": 11.44, "CCSD(T)": 11.64}, {"member": "e⁻ + V(OMe)3 → V(OMe)2⁺ + OCH3 + 2 e⁻ (X = OMe, methoxo)", "ωB97M-V": 10.42, "PBE0-D3(BJ)": 10.34, "r²SCAN-D4": 10.58, "B2GP-PLYP-D3(BJ)": 10.41, "CCSD(T)": 10.67}, {"member": "e⁻ + V(OiPr)3 → V(OiPr)2⁺ + OiPr + 2 e⁻ (X = OiPr, isopropoxo)", "ωB97M-V": 10.38, "PBE0-D3(BJ)": 10.25, "r²SCAN-D4": 10.48, "B2GP-PLYP-D3(BJ)": 10.33}, {"member": "e⁻ + V(SH)3 → V(SH)2⁺ + SH + 2 e⁻ (X = SH, sulfanyl)", "note": "In the reference determinant of B2GP-PLYP-D3(BJ), V(SH)2⁺ is a mixture of spins (⟨S²⟩ is 2.29, against 2.00 for a pure triplet), which makes B2GP-PLYP-D3(BJ) less sure.", "ωB97M-V": 10.83, "PBE0-D3(BJ)": 10.86, "r²SCAN-D4": 10.92, "B2GP-PLYP-D3(BJ)": 10.94, "CCSD(T)": 10.97}], "agreement": {"margin": 0.05, "all methods": {"on_each_member's_sign": {"agree": 12, "disagree": 0}, "on_each_pair's_order": {"agree": 58, "disagree": 3, "too_close_to_tell": 5}}, "PBE0-D3(BJ) against ωB97M-V": {"on_each_member's_sign": {"agree": 12, "disagree": 0}, "on_each_pair's_order": {"agree": 63, "disagree": 0, "too_close_to_tell": 3}, "mean_difference": -0.0717, "mean_absolute_difference_as_percent_of_the_mean_size": 0.9, "mean_absolute_difference_in_changes_between_members_as_percent_of_their_mean_size": 5.6}, "r²SCAN-D4 against ωB97M-V": {"on_each_member's_sign": {"agree": 12, "disagree": 0}, "on_each_pair's_order": {"agree": 59, "disagree": 2, "too_close_to_tell": 5}, "mean_difference": 0.0433, "mean_absolute_difference_as_percent_of_the_mean_size": 1.6, "mean_absolute_difference_in_changes_between_members_as_percent_of_their_mean_size": 14.3}, "B2GP-PLYP-D3(BJ) against ωB97M-V": {"on_each_member's_sign": {"agree": 12, "disagree": 0}, "on_each_pair's_order": {"agree": 62, "disagree": 0, "too_close_to_tell": 4}, "mean_difference": -0.0358, "mean_absolute_difference_as_percent_of_the_mean_size": 1.0, "mean_absolute_difference_in_changes_between_members_as_percent_of_their_mean_size": 9.1}, "CCSD(T) against ωB97M-V": {"on_each_member's_sign": {"agree": 9, "disagree": 0}, "on_each_pair's_order": {"agree": 35, "disagree": 0, "too_close_to_tell": 1}, "mean_difference": 0.158, "mean_absolute_difference_as_percent_of_the_mean_size": 1.6, "mean_absolute_difference_in_changes_between_members_as_percent_of_their_mean_size": 6.4}}}, {"quantity": "the threshold at 0 K of dissociative attachment, with the electron on what remains, in eV", "methods_and_checks": ["A threshold is the least energy that an electron has to bring for the parts at rest, with no barrier or resonance calculated, and a negative one means that the step gives out energy. Single points in PySCF, in a triple-zeta basis with diffuse functions (quadruple zeta for CCSD(T)), on ωB97X-D3(BJ) structures, with a shared spin–orbit shift and, unless the value is vertical, zero-point energy. A member may never have been made. Each ion has the lowest form that any start reached. Other isomers weren't searched for, and may lie lower. Thresholds of attachment aren't checked against measurements."], "members": [{"member": "e⁻ + VH3 → VH2⁻ + H (X = H)", "ωB97M-V": 1.5, "PBE0-D3(BJ)": 1.34, "r²SCAN-D4": 1.55, "B2GP-PLYP-D3(BJ)": 1.46, "CCSD(T)": 1.59}, {"member": "e⁻ + VMe3 → VMe2⁻ + CH3 (X = Me)", "ωB97M-V": 1.72, "PBE0-D3(BJ)": 1.59, "r²SCAN-D4": 1.55, "B2GP-PLYP-D3(BJ)": 1.72, "CCSD(T)": 1.71}, {"member": "e⁻ + V(SiH3)3 → V(SiH3)2⁻ + SiH3 (X = SiH3, silyl)", "note": "V(SiH3)3 has 2 further V–H contacts at a bonding distance (1.96, 1.99 Å). In the reference determinant of B2GP-PLYP-D3(BJ), V(SiH3)3 is a mixture of spins (⟨S²⟩ is 2.18, against 2.00 for a pure triplet), which makes B2GP-PLYP-D3(BJ) less sure.", "ωB97M-V": -0.4, "PBE0-D3(BJ)": -0.4, "r²SCAN-D4": -0.24, "B2GP-PLYP-D3(BJ)": -0.35, "CCSD(T)": -0.15}, {"member": "e⁻ + VBr3 → VBr2⁻ + Br (X = Br)", "note": "In B2GP-PLYP-D3(BJ), VBr3 slid away from the electronic state that it started in.", "ωB97M-V": 0.86, "PBE0-D3(BJ)": 1.04, "r²SCAN-D4": 1.4, "B2GP-PLYP-D3(BJ)": 1.02, "CCSD(T)": 1.2}, {"member": "e⁻ + VI3 → VI2⁻ + I (X = I)", "note": "ωB97M-V is 0.45 eV from CCSD(T) for this value, so the main value is unsure. CCSD(T) is unsure, since its triples move it by 0.70 eV for this value. Its own record has more doubts.", "ωB97M-V": -0.29, "PBE0-D3(BJ)": 0.01, "r²SCAN-D4": 0.35, "B2GP-PLYP-D3(BJ)": 0.13, "CCSD(T)": 0.16}, {"member": "e⁻ + V(NH2)3 → V(NH2)2⁻ + NH2 (X = NH2, amido)", "note": "The methods disagree on the spin of V(NH2)2⁻: the triplet is lower in ωB97M-V, by up to 0.06 eV. The relaxed V(NH2)2⁻ is taken as the quintet in every method.", "ωB97M-V": 3.17, "PBE0-D3(BJ)": 3.01, "r²SCAN-D4": 3.12, "B2GP-PLYP-D3(BJ)": 3.17, "CCSD(T)": 3.27}, {"member": "e⁻ + V(NMe2)3 → V(NMe2)2⁻ + NMe2 (X = NMe2, dimethylamido)", "note": "The triplet of V(NMe2)2⁻ lies too close to its quintet to be sure of its spin.", "ωB97M-V": 2.72, "PBE0-D3(BJ)": 2.59, "r²SCAN-D4": 2.72, "B2GP-PLYP-D3(BJ)": 2.91}, {"member": "e⁻ + V(NEtMe)3 → V(NEtMe)2⁻ + NEtMe (X = NEtMe, ethylmethylamido)", "ωB97M-V": 2.77, "PBE0-D3(BJ)": 2.62, "r²SCAN-D4": 2.71, "B2GP-PLYP-D3(BJ)": 2.97}, {"member": "e⁻ + V(OH)3 → V(OH)2⁻ + OH (X = OH, hydroxo)", "note": "The methods disagree on the spin of V(OH)2⁻: the quintet is lower in r²SCAN-D4, by up to 0.06 eV. The relaxed V(OH)2⁻ is taken as the triplet in every method. In ωB97M-V, V(OH)2⁻ is a mixture of spins (⟨S²⟩ is 2.24, against 2.00 for a pure triplet), and no energy is corrected for that.", "ωB97M-V": 3.62, "PBE0-D3(BJ)": 3.71, "r²SCAN-D4": 3.96, "B2GP-PLYP-D3(BJ)": 3.78, "CCSD(T)": 3.76}, {"member": "e⁻ + V(OMe)3 → V(OMe)2⁻ + OCH3 (X = OMe, methoxo)", "note": "In the reference determinant of CCSD(T), V(OMe)2⁻ is a mixture of spins (⟨S²⟩ is 2.50, against 2.00 for a pure triplet), which makes CCSD(T) and B2GP-PLYP-D3(BJ) less sure.", "ωB97M-V": 2.96, "PBE0-D3(BJ)": 3.07, "r²SCAN-D4": 3.29, "B2GP-PLYP-D3(BJ)": 3.31, "CCSD(T)": 3.26}, {"member": "e⁻ + V(OiPr)3 → V(OiPr)2⁻ + OiPr (X = OiPr, isopropoxo)", "note": "In the reference determinant of B2GP-PLYP-D3(BJ), V(OiPr)2⁻ is a mixture of spins (⟨S²⟩ is 2.71, against 2.00 for a pure triplet), which makes B2GP-PLYP-D3(BJ) less sure.", "ωB97M-V": 3.07, "PBE0-D3(BJ)": 3.21, "r²SCAN-D4": 3.4, "B2GP-PLYP-D3(BJ)": 3.45}, {"member": "e⁻ + V(SH)3 → V(SH)2⁻ + SH (X = SH, sulfanyl)", "ωB97M-V": 1.13, "PBE0-D3(BJ)": 1.19, "r²SCAN-D4": 1.49, "B2GP-PLYP-D3(BJ)": 1.26, "CCSD(T)": 1.39}], "agreement": {"margin": 0.05, "all methods": {"on_each_member's_sign": {"agree": 11, "disagree": 1}, "on_each_pair's_order": {"agree": 62, "disagree": 2, "too_close_to_tell": 2}}, "PBE0-D3(BJ) against ωB97M-V": {"on_each_member's_sign": {"agree": 11, "disagree": 0, "too_close_to_tell": 1}, "on_each_pair's_order": {"agree": 63, "disagree": 2, "too_close_to_tell": 1}, "mean_difference": 0.0125, "mean_absolute_difference_as_percent_of_the_mean_size": 6.7, "mean_absolute_difference_in_changes_between_members_as_percent_of_their_mean_size": 11.5}, "r²SCAN-D4 against ωB97M-V": {"on_each_member's_sign": {"agree": 11, "disagree": 1}, "on_each_pair's_order": {"agree": 62, "disagree": 2, "too_close_to_tell": 2}, "mean_difference": 0.206, "mean_absolute_difference_as_percent_of_the_mean_size": 12.5, "mean_absolute_difference_in_changes_between_members_as_percent_of_their_mean_size": 19.0}, "B2GP-PLYP-D3(BJ) against ωB97M-V": {"on_each_member's_sign": {"agree": 11, "disagree": 1}, "on_each_pair's_order": {"agree": 63, "disagree": 2, "too_close_to_tell": 1}, "mean_difference": 0.167, "mean_absolute_difference_as_percent_of_the_mean_size": 8.6, "mean_absolute_difference_in_changes_between_members_as_percent_of_their_mean_size": 11.3}, "CCSD(T) against ωB97M-V": {"on_each_member's_sign": {"agree": 8, "disagree": 1}, "on_each_pair's_order": {"agree": 35, "disagree": 0, "too_close_to_tell": 1}, "mean_difference": 0.213, "mean_absolute_difference_as_percent_of_the_mean_size": 12.4, "mean_absolute_difference_in_changes_between_members_as_percent_of_their_mean_size": 10.0}}}]}